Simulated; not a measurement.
{"formula": "SrZnNiF6", "space_group": "P-31c", "property": "electronic permittivity and Born charges", "method": {"name": "HSE06 perturbation theory, with the ions held, on the structure from r²SCAN+U (U = 2.4 eV on Ni), in its magnetic order", "program": "dft", "known_error": "In our tests of HSE06 on 15 magnetic insulators, beside four in which it gave no value or didn't finish, the electronic permittivity was typically 6% from the measured one, and no crystal's mean error was much over 10%, except in two compounds of Eu, whose values were 20 and 51% too high."}, "notes": ["The indices and the reflectance, at normal incidence, hold well below the gap and above the vibrations, and the polarisability is by Clausius and Mossotti's relation. A single permittivity is a mean over directions, and the single index and the reflectance follow from the mean electronic permittivity. The principal indices are listed lowest first, and the birefringence is their spread.", "Tensors have x along a and y in the plane of a and b, and a Born tensor is that of the atom at its site's listed position, with a row for each direction of the field.", "The structure's stability wasn't tested in HSE06.", "The remaining notes are on the crystal's structure and ground state.", "In our tests on five chlorides and bromides, the gap in r²SCAN with a U was up to 1.5 eV too narrow. We have tested no fluoride, whose gap may be several eV too narrow.", "r²SCAN+U can choose the wrong magnetic order, or give one to a crystal that really has none."], "caution": "The crystal's structure or ground state is in some doubt; see the notes after the results.", "values": {"electronic_permittivity": 2.14, "refractive_index": 1.46, "principal_refractive_indices": [1.446, 1.47, 1.47], "birefringence": 0.024, "reflectance_below_the_gap": 0.035, "electronic_polarisability_Å3_per_formula_unit": 8.27, "electronic_permittivity_tensor": [[2.16, 0, 0], [0, 2.16, 0], [0, 0, 2.09]], "born_charges_e": [{"site": "Sr", "mean": 2.49, "tensor": [[2.38, -0.01, 0], [0.01, 2.38, 0], [0, 0, 2.72]]}, {"site": "Zn", "mean": 2.18, "tensor": [[2.33, 0, 0], [0, 2.33, 0], [0, 0, 1.88]]}, {"site": "Ni", "mean": 2.01, "tensor": [[2.14, 0, 0], [0, 2.14, 0], [0, 0, 1.75]]}, {"site": "F", "mean": -1.11, "tensor": [[-1.17, -0.1, 0.14], [-0.09, -1.12, -0.32], [0.16, -0.33, -1.06]]}]}, "structure": {"cell": {"a": 5.279, "c": 10.448}, "sites": [["Sr", "2b", 0, 0, 0], ["Zn", "2c", "1/3", "2/3", 0.25], ["Ni", "2d", "2/3", "1/3", 0.25], ["F", "12i", 0.0031, 0.3658, 0.6434]], "relaxed_in": "r²SCAN+U (U = 2.4 eV on Ni)", "starting_structure": "a calculated one from the Alexandria database"}, "ground_state": {"method": "r²SCAN+U", "program": "dft", "energy_above_hull_meV_per_atom": 13, "magnetic_order": "ferromagnetic", "kind_of_order_is_decided_in_this_method": false}, "notes_on_the_results": {"notes": ["The remaining notes are on the crystal's structure and ground state.", "The magnetic order is undecided, since the lowest states are too close to rank with confidence.", "The gap depends on the order: in r²SCAN+U and on the same k-points, another state, with opposed spins and no net moment, has a gap that is 0.05 eV wider."]}, "run_times": {"this_property": ["HSE06 single point (18 atoms, 12 k-points, spin-polarised): 22 s on 16 vCPUs (AMD EPYC).", "HSE06 DFPT permittivity and Born charges with their ground state (18 atoms, 12 k-points, further k-points of its own for the field's response, spin-polarised): 3.1 min on 16 vCPUs (AMD EPYC).", "Together these used 56 vCPU-minutes."]}}